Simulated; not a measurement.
{"formula": "Fe6AlGe", "space_group": "P4/mmm", "property": "magnetic moments under pressure", "method": {"name": "r²SCAN, from cells of slightly less and more volume with the shape and atoms relaxed, at 0 K", "program": "dft", "known_error": "In our tests of r²SCAN on three strongly magnetic metals, the net moment's fall with pressure was within 12% of the measured one in two of them, but three times too small in YFe₂, and in 29 crystals whose d ln m/d ln V was 1 or more, another meta-GGA found no magnetic order in half, and typically differed by a factor of two in the rest."}, "notes": ["The remaining notes are on the crystal's structure and ground state.", "r²SCAN puts the magnetic metals Cr, Fe and Co too low in energy beside many of their compounds, so one that has been made can seem unstable, most of all where that element is among its competing phases.", "r²SCAN can give a metal moments that are too large, or that the real one lacks, and can choose the wrong order."], "caution": "Some of these results are doubtful; see the notes after them.", "structure": {"cell": {"a": 3.858, "c": 6.522}, "sites": [["Fe", "1a", 0, 0, 0], ["Fe", "1d", 0.5, 0.5, 0.5], ["Fe", "4i", 0, 0.5, 0.2494], ["Al", "1b", 0, 0, 0.5], ["Ge", "1c", 0.5, 0.5, 0]], "relaxed_in": "r²SCAN", "starting_structure": "a calculated one from the Open Quantum Materials Database"}, "values": {"log_moment_slope_with_log_volume": 0.73, "hydrostatic_bulk_modulus_GPa": 155}, "ground_state": {"method": "r²SCAN", "program": "dft", "energy_above_hull_meV_per_atom": 32, "magnetic_order": "ferromagnetic"}, "notes_on_the_results": {"notes": ["With 2% less and more volume (steps of 0.02 in ln V), and the shape and atoms relaxed, in the same magnetic order, the pressure changes by +3.21 and −2.98 GPa, which is a bulk modulus of 155 GPa. Each 1% of volume changes a by 0.18% and c by 0.64%.", "The integral of the spin density's size, which is 2.11 μB per atom, changes by −1.54% when squeezed and by +1.39% when stretched, so d ln m/d ln V is 0.73. The net moment changes by −0.216 and +0.188 μB per formula unit.", "Its elastic constants didn't settle whether the structure is mechanically stable, and these results are for it with its symmetry kept.", "The remaining notes are on the crystal's structure and ground state.", "Another structure of this formula, one built by analogy with a form of Ni₆AlGe, in space group P4/mmm too but with its atoms arranged differently, lies 27 meV per atom below the crystal."]}, "run_times": {"this_property": ["r²SCAN relaxation in a fixed cell, 7 runs (8 atoms, 968 k-points, spin-polarised): from 12 s (1 step) to 22 s (3 steps) on 16 vCPUs (AMD EPYC), summing to 1.9 min."]}}